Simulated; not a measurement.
{"formula": "BaZrO3", "space_group": "I4/mcm", "property": "quasiparticle band gap", "method": {"name": "G₀W₀ from r²SCAN, without phonons or spin–orbit coupling, but for the values that name the coupling", "program": "dft", "known_error": "In our tests on 47 oxides of early transition metals, G₀W₀ from r²SCAN was nearly always too wide: by 0.3 eV on average against ten band gaps, and by 1.2 against 37 edges of absorption. With Ti, V or Cr that is probably partly because our basis is incomplete."}, "notes": ["For the gap with spin–orbit coupling, each band edge is moved as the coupling moves it in r²SCAN.", "Excitons absorb light below this gap: by some tens of meV in a covalent semiconductor, by up to several tenths of an eV in an oxide, and by 1 to 4 eV where molecular ions or separate groups, such as NO₂⁻ or VO₄³⁻, hold them.", "The DFT code gives the quasiparticle levels, and our own scripts extrapolate them in plane waves and k-points and interpolate them onto a denser mesh of k-points.", "Coordinates of k are in the reciprocal axes of the conventional cell."], "caution": "Some of these results are doubtful; see the notes after them.", "structure": {"cell": {"a": 5.946, "c": 8.412}, "sites": [["Ba", "4b", 0, 0.5, 0.25], ["Zr", "4c", 0, 0, 0], ["O", "4a", 0, 0, 0.25], ["O", "8h", 0.2429, 0.7429, 0]], "relaxed_in": "r²SCAN", "starting_structure": "a calculated one from the Materials Project"}, "values": {"band_gap_eV": 5.2, "gap_type": "direct, or nearly so", "valence_top_at": "Γ", "conduction_bottom_at": "Γ", "least_direct_gap_eV": 5.2, "numerical_error_eV": 0.09, "quasiparticle_weight_at_valence_top": 0.76, "quasiparticle_weight_at_conduction_bottom": 0.82, "gap_between_the_same_states_in_r²SCAN_eV": 3.74, "gap_between_the_same_states_with_bare_exchange_eV": 13.9, "band_gap_with_spin_orbit_eV": 5.17, "least_direct_gap_with_spin_orbit_eV": 5.17}, "measured": ["Measured on BaZrO3 (Pm-3m): band gap 4.93 eV (powder, diffuse reflectance).", "Measured on BaZrO3 (cubic perovskite, Pm-3m): band gap 4.74 eV (UV-visible transmittance).", "Measured on BaZrO3 (cubic perovskite, Pm-3m): band gap 5.3 eV.", "Measured on BaZrO3 (cubic perovskite, Pm-3m): smallest direct gap 5.3 eV (Gamma-Gamma).", "Measured on BaZrO3 (cubic perovskite, Pm-3m): smallest direct gap 4.89 eV (UV-visible transmittance)."], "ground_state": {"method": "r²SCAN", "program": "dft", "energy_above_hull_meV_per_atom": 0, "band_gap_eV": 3.74, "magnetic_order": "none"}, "notes_on_the_results": {"notes": ["Other k-points, in another valley or along a flat band, lie so near an edge in energy that whether the gap is direct is too close to tell. Taken at face value, the valence band is 0.03 eV lower at a point near k = (0.29, 0.29, 0) than at Γ.", "On 27 k-points, with the screening and the empty bands cut off at 100 eV, G₀W₀'s gap is an unconverged 4.76 eV. Extrapolating the mesh, from 16 and 27 points, changes that by +0.02 eV. Extrapolating the basis, by runs with harder PAW files and cutoffs of up to 260 eV on a coarser mesh, and by a remainder that is fitted to higher cutoffs in small cells, changes it by +0.42 eV. The numerical error is about ±0.09 eV, mostly from the basis."]}, "run_times": {"this_property": ["G₀W₀@r²SCAN quasiparticle energies with their ground state, 6 runs (10 atoms): from 9 s (4 k-points, 378 bands, 100 eV screening cutoff) to 46 s (4 k-points, 1,455 bands, 260 eV screening cutoff) on 4 vCPUs (AMD EPYC), summing to 2.1 min.", "r²SCAN single point with band energies (10 atoms, 75 k-points, bands at 7 k-points): 6 s on 4 vCPUs (AMD EPYC).", "r²SCAN+SOC single point with band energies (10 atoms, 75 k-points, with a search for the band edges over many further k-points): 15 s on 16 vCPUs (AMD EPYC).", "Together these used 13 vCPU-minutes."]}}